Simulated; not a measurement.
{"formula": "Mg2SnGeP4", "space_group": "I-4", "property": "point defect", "of": {"defect": "Mg on Sn's site"}, "method": {"name": "HSE06 supercell at one k-point, with the atoms held where r²SCAN left them after a search in PBEsol, and corrected for its size", "program": "VASP 6.6.1, with our DFT code for the band gap and the permittivities, and pydefect 0.10.1 for the correction", "known_error": "This sort of defect wasn't checked systematically, but donors' levels deeper than 0.1 eV were 0.3 eV from measured ones on average, and anion vacancies' 0.5 eV; it binds localised holes less deeply than our study in r²SCAN, by up to 2 eV in the widest gaps."}, "notes": ["Charges from +2 to −2 were calculated, in a supercell of 48 atoms whose images lie 10.8 Å apart. There, at one mean-value k-point, away from Γ, VASP relaxed 20 defect structures with PBEsol, and then, with r²SCAN, the best at each charge that the defect held. A relaxation stops, often at its first step in the second functional, once it is predicted to gain under 4 meV more in the first or 8 meV in the second, and that gain is counted. One that runs out of steps may have up to 50 meV left. The size correction (after Kumagai and Oba) uses a static permittivity of 10.5 to 11.1 by axis.", "VASP then ran HSE06 on four of the defect's structures and on the perfect cell, with the atoms held. Those are the states that were stable in r²SCAN or might become so, and the hybrid hasn't tested any other charge. The valence-band top is the perfect cell's highest level, moved by r²SCAN's step from its k-point to the true top, and the gap of 2.3 eV is HSE06's by our DFT code. These values leave out spin–orbit coupling, which hardly changes the ground state's gap.", "This Mg has no valence electron left to give once the defect's charge is −2, so at +2 the further holes are on the host's atoms. Only the nearest neighbours are listed, so longer bonds may be left out.", "The remaining notes are on the crystal's structure and ground state.", "The gap in r²SCAN is typically 20 to 30% too narrow, by our tests."], "caution": "Some of these results are doubtful; see the notes after them.", "structure": {"cell": {"a": 5.827, "c": 11.085}, "sites": [["Mg", "2a", 0, 0, 0], ["Mg", "2c", 0, 0.5, 0.25], ["Sn", "2b", 0, 0, 0.5], ["Ge", "2d", 0, 0.5, 0.75], ["P", "8g", 0.2329, 0.2652, 0.6309]], "relaxed_in": "r²SCAN", "starting_structure": "a calculated one from the Open Quantum Materials Database"}, "values": {"host_band_gap_eV": 2.27, "stable_charges": null, "transition_levels": [{"charges": "+2/-1", "above_valence_band_eV": null, "below_conduction_band_eV": null}, {"charges": "-1/-2", "above_valence_band_eV": 0.73, "below_conduction_band_eV": 1.54}]}, "ground_state": {"method": "r²SCAN", "program": "our DFT code", "energy_above_hull_meV_per_atom": 7, "magnetic_order": "none"}, "notes_on_the_results": {"notes": ["As the Fermi level rises through the gap, the defect's charge seems to go from +2 to −1, then −2. (+2/−1) isn't settled: at a charge of 0, a further hole may well be held like the one before it, but this method can't show by how much. The charge of +2 may not be stable at all, since the state at a charge of 0 may lie lower. (−1/−2) lies 0.73 eV above the valence-band top and 1.54 eV below the conduction-band bottom.", "Counting from the valence-band top, the study from r²SCAN's energies, in the same gap, has (+2/−1) unsettled at 0.11 eV; (−1/−2) at 0.74 eV. That study's energy at a charge of −1 isn't plain r²SCAN's, whose self-interaction tends to spread a carrier. The trapped hole's energy is taken from its orbital, as calculated in the same structure without that carrier. Not all of that study's levels are settled.", "At a charge of −2, it has 4 P at 2.50 Å, where Sn had 4 P at 2.52 Å. At a charge of −1, with one unpaired electron and 52% of the atoms' spin on two P, it has 4 P at 2.47 to 2.56 Å, where Sn had 4 P at 2.52 Å. At a charge of +2, it has 4 P at 2.42 to 2.81 Å, where Sn had 4 P at 2.52 Å, and lies 0.4 Å off the site, and one P atom has moved 2.2 Å off its site, and two P have formed a bond of 2.17 Å.", "At a charge of −1 a carrier has a wide orbital, which in so small a cell gains up to 0.12 eV too much by exchange with itself, so it may be bound that much less. With self-interaction taken out, the study in r²SCAN traps a hole 0.74 eV from the valence-band top, at a charge of −1. Methods can differ by half an eV or more on such a carrier, even on one structure.", "These further numbers aren't settled. By HSE06's own states, at +2, −1 and −2, (+2/−1) lies 0.17 eV above the valence-band top. The energy of so spread a hole depends on the cell. At its one k-point, the perfect crystal's highest filled level lies 0.23 eV below the valence-band top, and the hole gains up to 0.12 eV by exchange with itself."]}, "run_times": {"this_property": ["Our DFT code, r²SCAN single point (8 atoms, 4×4×4 k-mesh): 5 s on 4 vCPUs (Intel Xeon 6975P-C).", "Our DFT code, HSE06 single point with band energies (8 atoms, 4×4×4 k-mesh, bands at 2 k-points): 51 s on 16 vCPUs (AMD EPYC).", "Our DFT code, r²SCAN single point with band energies (8 atoms, 5×5×5 k-mesh, bands at 4 k-points): 8 s on 4 vCPUs (AMD EPYC).", "Our DFT code, r²SCAN DFPT Γ-point phonons, permittivity and Born charges with their ground state (8 atoms, 75 k-points, 7×7×7 k-mesh for the density and further k-points of its own for the field's response): 69 s on 4 vCPUs (AMD EPYC 9R45).", "pydefect, finite-size charge corrections, 25 runs: 2 to 4 s each on 4 vCPUs, summing to 66 s.", "Its runs, timed or not, include those on the perfect crystal, and the semilocal search for the defect's structures."]}}